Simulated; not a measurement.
{"formula": "AgSc(SO4)2", "space_group": "C2/m", "property": "band gap", "method": {"name": "HSE06, without phonons or spin–orbit coupling, but for the values that name the coupling", "program": "dft"}, "notes": ["Coordinates of k are in the reciprocal axes of the conventional cell."], "structure": {"cell": {"a": 8.398, "b": 5.345, "c": 7.347, "beta": 92.75}, "sites": [["Ag", "2a", 0, 0, 0], ["Sc", "2c", 0, 0, 0.5], ["S", "4i", 0.3458, 0, 0.2738], ["O", "4i", 0.2309, 0, 0.4206], ["O", "4i", 0.2692, 0, 0.0933], ["O", "8j", 0.0507, 0.2745, 0.7004]], "relaxed_in": "r²SCAN", "starting_structure": "a calculated one from the Alexandria database"}, "values": {"band_gap_eV": 5.25, "gap_type": "direct", "valence_top_at": "zone-boundary point k = (1, 0, −0.5)", "conduction_bottom_at": "zone-boundary point k = (1, 0, −0.5)", "least_direct_gap_eV": 5.25, "band_gap_with_spin_orbit_eV": 5.21}, "ground_state": {"method": "r²SCAN", "program": "dft", "energy_above_hull_meV_per_atom": 15, "band_gap_eV": 3.62, "magnetic_order": "none"}, "notes_on_the_results": {"notes": ["The gap with spin–orbit coupling is HSE06's, less the 0.04 eV that the coupling takes from the gap in r²SCAN on this structure."], "on_the_method": {"known_error": "In our tests on crystals other than halides to which it gave 4 to 6 eV, HSE06 missed 14 measured band gaps by 0.4 eV on average, nearly always too narrow, and 28 edges of absorption by as much, either way."}}, "run_times": {"this_property": ["HSE06 single point with band energies (12 atoms, 36 k-points, bands at 6 k-points): 13 s on 16 vCPUs (AMD EPYC).", "r²SCAN+SOC single point with band energies (12 atoms, 63 k-points, with a search for the band edges over many further k-points): 12 s on 16 vCPUs (AMD EPYC).", "Together these used 6.7 vCPU-minutes.", "Of these, the runs added for a study of the band edges with spin–orbit coupling (methods run: r²SCAN+SOC) used 3.2 vCPU-minutes.", "A calculation may also rest on runs that weren't added for it."]}}